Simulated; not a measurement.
{"formula": "NaAg2ScBr6", "space_group": "R3", "property": "relaxed structure and formation energy", "method": {"name": "r²SCAN+rVV10", "program": "dft"}, "notes": ["A learned potential took the relaxation's first steps, and DFT finished it. No distortion of lower symmetry was looked for, except any that an order of spins or orbitals brings, so the crystal may be unstable against one.", "The hull is built from a list of measured and predicted phases of these elements, in the same method. Most of those were relaxed by a learned potential and then loosely by DFT, which in a few left the potential's cell as it was.", "In our tests the cohesive energies of 22 transition metals missed by 0.4 eV per atom on average, and a compound carries its elements' errors in proportion.", "A label such as Ag1 counts that element's sites, in the structure's order.", "The formation energy is relative to bcc Na, fcc Ag, hcp Sc (ferromagnetic in r²SCAN+rVV10, unlike the real metal; the moments lower that metal by about 40 meV per Sc atom) and solid Br₂.", "Our list of phases has no other structure of this formula, so none was compared.", "r²SCAN+rVV10 puts Cu's and Ag's filled d levels too high, so such a compound's gap is typically 1 to 2 eV too narrow, and can close."], "values": {"formation_energy_eV_per_atom": -1.286, "energy_above_hull_meV_per_atom": 30, "cohesive_energy_eV_per_atom": 3.34, "band_gap_eV": 2.47, "gap_is_direct": false, "least_direct_gap_eV": 2.5, "density_g_per_cm3": 4.65, "volume_Å3_per_atom": 27.25, "magnetic_order": "none", "dimensions_of_bonding": 3, "is_polar": true, "nearest_neighbours_Å": {"Sc–Br": 2.66, "Ag–Br": 2.77, "Na–Br": 2.86}, "neighbours": {"Na": "6 Br (3 at 2.86 and 3 at 2.95 Å) [NaBr₆ octahedron, angles 87 to 96°]", "Ag1": "6 Br (3 at 2.78 and 3 at 2.95 Å) [AgBr₆ octahedron, angles 81 to 101°]", "Ag2": "6 Br (3 at 2.77 and 3 at 2.99 Å) [AgBr₆ octahedron, angles 76 to 103°]", "Sc": "6 Br at 2.66 Å [ScBr₆ octahedron]", "Br1": "1 Sc at 2.66 Å, 2 Ag at 2.77 and 2.95 Å and 1 Na at 2.95 Å", "Br2": "1 Sc at 2.66 Å, 2 Ag at 2.78 and 2.99 Å and 1 Na at 2.86 Å"}, "shortest_distances_of_other_pairs_Å": {"Na–Ag": 3.61, "Ag–Sc": 3.69}, "lowest_mixture_of_other_formulas": [{"formula": "AgBr", "space_group": "Fm-3m", "share_of_atoms": 0.4, "formation_energy_eV_per_atom": -0.436, "structure_is_from": "the Materials Project"}, {"formula": "ScBr3", "space_group": "R-3", "share_of_atoms": 0.4, "formation_energy_eV_per_atom": -1.954, "structure_is_by_analogy": true}, {"formula": "NaBr", "space_group": "Fm-3m", "share_of_atoms": 0.2, "formation_energy_eV_per_atom": -1.8, "structure_is_from": "the Materials Project"}], "energy_above_that_mixture_meV_per_atom": 30}, "structure": {"cell": {"a": 7.03, "c": 19.096}, "sites": [["Na", "3a", 0, 0, 0], ["Ag", "3a", 0, 0, 0.1891], ["Ag", "3a", 0, 0, 0.6988], ["Sc", "3a", 0, 0, 0.5056], ["Br", "9b", 0.0292, 0.3457, 0.0943], ["Br", "9b", 0.0299, 0.6651, 0.2557]], "relaxed_in": "r²SCAN+rVV10", "before_relaxation": {"source": "a calculated one from the Alexandria database", "space_group": "R3", "cell": {"a": 7.168, "c": 19.481}, "sites": [["Na", "3a", 0, 0, 0], ["Ag", "3a", 0, 0, 0.1909], ["Ag", "3a", 0, 0, 0.7012], ["Sc", "3a", 0, 0, 0.507], ["Br", "9b", 0.0298, 0.3477, 0.0972], ["Br", "9b", 0.0373, 0.6701, 0.2569]]}}, "notes_on_the_results": {"notes": ["Through its 6 Br, Na shares a face with 1 Ag, edges with 3 Ag, and corners with 3 Ag and 6 Sc. Through its 6 Br, Ag1 shares a face with 1 Na, edges with 3 Sc, and corners with 3 Na and 6 Ag (Ag–Br–Ag 124 to 132°). Through its 6 Br, Ag2 shares a face with 1 Sc, edges with 3 Na, and corners with 6 Ag (Ag–Br–Ag 124 to 132°) and 3 Sc. Through its 6 Br, Sc shares a face with 1 Ag, edges with 3 Ag, and corners with 6 Na and 3 Ag.", "No moments survive from a start with parallel spins.", "The band gap is indirect, from the zone-boundary point k = (0, 0.5, 1) to the zone-boundary point k = (0.5, 0, 0.5). The least direct gap lies at the zone-boundary point k = (0, 0.5, 1). Here k is in the reciprocal axes of the conventional cell."], "on_the_method": {"known_error": "On compounds with a large volume per atom in our tests, it missed measured formation enthalpies by 0.06 eV per atom and volumes by 1.7% on average. Its competing phases and elements may have used any of our builds. Put on one zero, their energies agreed within 0.13 meV per atom in nine of ten, but about one magnetic run in fifty ended in another state."}}, "run_times": {"relaxation_and_ground_state": ["The learned potential PET-MAD, first guess at the structure, which DFT may not use (10 atoms): 10 s on 4 vCPUs (AMD EPYC).", "r²SCAN+rVV10 single point, 2 runs (10 atoms): 21 s (50 k-points, spin-polarised) and 23 s (162 k-points) on 4 vCPUs (Intel Xeon).", "r²SCAN+rVV10 relaxation (10 atoms, 50 k-points, 5 steps): 13 s on 16 vCPUs (Intel Xeon).", "r²SCAN+rVV10 single point with band energies, 2 runs (10 atoms, 50 k-points): 18 s (bands at 18 k-points) and 27 s (bands at 42 k-points) on 4 vCPUs (Intel Xeon).", "Together these used 10 vCPU-minutes."]}}